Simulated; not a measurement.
{"formula": "AgSn5", "space_group": "Cmmm", "property": "plasma frequency and Fermi velocity", "method": {"name": "r²SCAN", "program": "The DFT code and BoltzTraP2 26.3.1", "known_error": "In our tests on 28 metals, its plasma frequencies missed the measured ones by 13% in the median and were mostly too high, most of all in the magnets Fe and FeSn, at 1.7 and 2.6 times the measured."}, "notes": ["BoltzTraP2 interpolated the bands from 4158 irreducible k-points. The sums over the Fermi surface are at 300 K, without spin–orbit coupling. The plasma frequency is Drude's, unscreened. All electrons are taken to have one mean free path λ, which isn't calculated. Correlations that make electrons heavier are left out.", "The remaining notes are on the crystal's structure and ground state.", "r²SCAN puts grey tin, the reference for Sn, about 0.1 eV per atom too far below white tin, the metal (against the real difference in Mehl et al., arXiv:2010.07168). So a metal's formation energy can be about 0.1 eV too high for each Sn atom, as our fit to measured intermetallics also finds, with a wide scatter. That changes its energy above the hull only where elemental Sn is a competing phase."], "values": {"plasma_frequency_eV": 7.8, "rms_fermi_velocity_1e5_m_per_s": 11.6, "resistivity_times_mean_free_path_1e-16_ohm_m2": 9.98, "lowest_plasma_frequency_eV": 5.53, "highest_plasma_frequency_eV": 9.13, "resistivity_times_mean_free_path_along_best_axis_1e-16_ohm_m2": 7.52, "resistivity_times_mean_free_path_along_worst_axis_1e-16_ohm_m2": 17.2}, "structure": {"cell": {"a": 3.202, "b": 17.732, "c": 5.546}, "sites": [["Ag", "2a", 0, 0, 0], ["Sn", "2c", 0.5, 0, 0.5], ["Sn", "4i", 0, 0.3597, 0], ["Sn", "4j", 0, 0.1707, 0.5]], "relaxed_in": "r²SCAN", "starting_structure": "a calculated one from the Alexandria database"}, "ground_state": {"method": "r²SCAN", "program": "dft", "energy_above_hull_meV_per_atom": 234, "magnetic_order": "none"}, "notes_on_the_results": {"notes": ["The plasma frequency is 9.13 eV along a, 8.27 along c and 5.53 along b, with a root mean square of 7.80. On their own k-mesh, these sums have 0.46 states per eV and atom at the Fermi level.", "The resistivity times λ is 7.52 × 10⁻¹⁶ Ω m² along a, 9.14 along c and 17.2 along b, with a harmonic mean of 9.98."]}, "run_times": {"this_property": ["r²SCAN single point with band energies (6 atoms, 288 k-points, bands at 96 k-points): 26 s on 4 vCPUs (Intel Xeon).", "r²SCAN single point with band energies, 9 runs (6 atoms, 288 k-points): from 9 s (bands at 239 k-points) to 53 s (bands at 2,079 k-points) on 16 vCPUs (Intel Xeon), summing to 3.1 min.", "BoltzTraP2, band interpolation and Boltzmann transport, 4 runs (6 atoms, 7 bands): from 10 s (600 irreducible k-points) to 21 s (1,573 irreducible k-points) on 4 vCPUs (AMD EPYC), summing to 54 s.", "BoltzTraP2, band interpolation and Boltzmann transport (6 atoms, 7 bands, 4,158 irreducible k-points): 78 s on 32 vCPUs (AMD EPYC).", "Together these used 97 vCPU-minutes."]}}